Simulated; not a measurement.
{"formula": "CrH", "space_group": "P6_3/mmc", "property": "relaxed structure and ground state", "method": {"name": "LAK", "program": "VASP 6.6.1", "in_general": "The crystal is relaxed with density functional theory in VASP, a plane-wave PAW code, using LAK, a meta-GGA functional, with spin. DFT starts from a learned potential's guess (PET-MAD or PET-OMat) where that lies near the starting structure, and from the starting structure too where the guess goes far. A few collinear magnetic orders are tried wherever a moment survives, and the relaxation keeps the starting symmetry unless such an order lowers it. All this is at 0 K, for perfectly ordered crystals, without zero-point energy, spin–orbit coupling, a Hubbard U or long-range dispersion forces. VASP gives the energies, forces and stresses, and our own optimiser moves the atoms and the cell, with the stress corrected for the finite cutoff."}, "structure": {"cell": {"a": 2.895, "c": 4.618}, "sites": [["Cr", "2c", "1/3", "2/3", 0.25], ["H", "2a", 0, 0, 0]], "relaxed_in": "LAK", "starting_structure": "a calculated one from the Alexandria database", "before_relaxation": {"space_group": "P6_3/mmc", "cell": {"a": 2.67, "c": 4.35}, "sites": [["Cr", "2c", "1/3", "2/3", 0.25], ["H", "2a", 0, 0, 0]]}}, "values": {"volume_Å3_per_atom": 8.38, "density_g_per_cm3": 5.25, "formation_energy_eV_per_atom": 0.082, "band_gap_eV": 0.0, "magnetic_order": "antiferromagnetic", "net_spin_moment_μB_per_formula_unit": 0.0, "largest_atomic_spin_moment_μB": 2.67}, "notes_on_the_results": {"notes": ["Relaxed CrH: space group P6_3/mmc, 4 atoms in the primitive cell, 8.38 Å³ per atom, 5.25 g/cm³", "Neighbours: Cr has 6 H at 2.03 Å and 12 Cr (6 at 2.85 and 6 at 2.89 Å) [distorted CrH₆ trigonal prism]. H has 6 Cr at 2.03 Å.", "Formation energy: 0.082 eV per atom, from antiferromagnetic bcc Cr (space group Im-3m) and H₂ molecules.", "Magnetism: antiferromagnetic, with no net moment. Spins are opposed in 2/3 of the Cr–Cr pairs at 2.85 Å and in 2/3 at 2.89 Å. The spins form alternating (110) layers, 1.4 Å apart. The moments within atomic spheres, whose radii are about 0.4 of each atom's shortest bond and so grow with it, are Cr ±2.67 μB.", "This is the lowest state found from 28 collinear starts. On one structure close to the final one, rougher runs with fewer k-points give the states these energies in meV per Cr, by the share of Cr–Cr pairs that are opposed: this order (2/3 at 2.85 Å and 2/3 at 2.89 Å), −551; half at 2.85 Å and 2/3 at 2.89 Å, −421; 1/3 at 2.85 Å and 2/3 at 2.89 Å, −298; all at 2.85 Å and none at 2.89 Å, −272; parallel, 0. With each relaxed and with the full k-points, this state lies 450 meV per Cr below the state without moments. The list leaves out further states, from −118 up.", "This order strains the crystal by up to 0.5% and shifts atoms by up to 0.06 Å, which is averaged out in the structure above. Before that averaging, Cr has 6 H (2 at 1.99 and 4 at 2.06 Å).", "Band gap (LAK): none, so it is a metal. The density of states at the Fermi level, averaged over about 0.1 eV, is 0.40 per eV per atom."]}, "run_times": {"this_calculation": ["VASP, LAK single point, 34 runs (light settings): from 31 s (4 atoms, 1,152 k-points) to 31 min (16 atoms, 288 k-points, spin-polarised) on 4 vCPUs (AMD EPYC), summing to 2.7 h.", "VASP, LAK single point, 3 runs (spin-polarised): from 3.0 min (8 atoms, 672 k-points) to 5.6 min (16 atoms, 360 k-points) on 16 vCPUs, summing to 12 min.", "The learned potential PET-OMat, finite-difference Hessian to precondition DFT's relaxation, 13 runs: from 7 s (4 atoms) to 11 s (8 atoms) on 4 vCPUs, summing to 1.8 min.", "VASP, LAK relaxation, 3 runs (4 atoms, spin-polarised, 4 steps): from 3.3 min (847 k-points) to 4.2 min (700 k-points) on 4 vCPUs (AMD EPYC), summing to 11 min.", "VASP, LAK relaxation, 10 runs: from 1.8 min (4 atoms, 4,800 k-points, 4 steps) to 28 min (16 atoms, 200 k-points, spin-polarised, 8 steps) on 16 vCPUs, summing to 97 min.", "VASP, LAK single point with band energies (8 atoms, 672 k-points, bands at 300 k-points, spin-polarised): 7.8 min on 16 vCPUs (AMD EPYC).", "Together these used 43 vCPU-hours."]}}